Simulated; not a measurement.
{"subject": "A step of wet etching: the Zr–O bond of Zr(OH)₂F–OZr(OH)₃, attacked in water by HCl, with 3 further water molecules", "context": "The cluster is a free molecule that stands for one site of ZrO₂, with no lattice to hold it. A metal starts with at most four neighbours here, fewer than it has in many solids, and so may react far more easily than its film. Its levels include its uptake of water, which is taken to be fast, so they aren't like for like with a nonmetal's. It can take up only the case's own few waters, which it shares with any second metal, so it may still have too few. The etchant is met in hydrochloric acid and the SC-2 clean. Clusters and etchants are crossed systematically, so this needn't be a workable etch, and one step's rate isn't a film's etch rate.", "cluster_smiles": "[OH][Zr]([OH])([OH])[O:2][Zr:1]([OH])([OH])[F]", "etchant_smiles": "[ClH:3]", "numbered_atoms": "1 is the centre, 2 leaves it, and 3 or an atom like it attacks. Protons on N, O, S and halogens are free to move, so the names are of the starting forms.", "total_charge": 0, "method": {"search": "A learned potential (OrbMol-v2), with a correction for the solvent that we fitted to DFT, searched at random for the complexes, intermediates and saddles, with protons passing directly or by way of the other molecules. It kept only paths on which the named etchant breaks the named bond, though a water may bind the centre too, and which leave the cluster's other bonds whole. So an attack by another of the molecules, on another bond or on a capping group may be faster. It also left out structures with a further bridge to a metal, which can be much lower. Most of that search ran on a quicker network that we taught to copy the potential, which then refined the lowest. A second search tried more of the waters on each metal, and other ways of sharing them and their protons, at the minima and saddles of the likelier paths, and a third did so again at those that then seemed to decide the barrier. DFT converged those that seemed clearly lower, and ωB97M-V chose among them. B3LYP-D4 binds each of a metal's ligands about 10 kJ/mol more weakly than ωB97M-V. That, and its liking for H₃O⁺, were then allowed for in choosing those forms, the paths and the side wells. All structures are closed shells, so no path by way of radicals, or of the solid's own electrons and holes, was searched.", "structures_and_vibrations": "B3LYP-D4 in PySCF, in a C-PCM continuum of water with SMD's radii (but at least 2 Å for metals), then converged the lowest candidates, followed each saddle downhill to both its ends by relaxations in short steps, and gave the vibrations, by differences of its forces. Its basis is def2-SVP on H to F, and def2-TZVP on heavier atoms without the main groups' f functions, with diffuse functions on N, chalcogens and halogens. Every structure, vibration and energy here is from DFT or beyond. ", "energies": "Final energies are single points by PySCF, in the def2-TZVPD basis with density fitting, in SMD's continuum of water at 25 °C, with SMD18's radii for Br and I and at least 2 Å for each metal. Elements past Kr have def2's scalar-relativistic core potentials, and there is no other relativity, no spin–orbit coupling and no counterpoise correction. The second continuum is C-PCM, with 1.2 times the van der Waals radii (1.32 Å for H, and at least 2.4 Å for metals) and no surface tensions. The values in a vacuum are on the same structures. There most ions with two or more negative charges don't bind their last electrons, which only the basis holds in. CCSD(T) is a composite estimate of its basis limit in a vacuum, with ωB97M-V's solvation energy added: Hartree–Fock in quadruple zeta, MP2's correlation extrapolated from triple and quadruple zeta (both by PySCF), and Psi4's DLPNO-CCSD(T) less its local MP2 in triple zeta, with its normal cut-offs, but for a tight one on pairs and looser ones on triples. The bases are jun-cc-pV(n+d)Z for H, B to F and Al to Cl, cc-pwCVnZ for the d block, and aug-cc-pwCVnZ less its highest diffuse shell for the heavier p block, with core potentials from Cu on. The d block's outer cores and the heavier p block's d shells are correlated, and other cores are frozen. On 14 small reactions of ours, the local approximation was 0.014 eV (0.6% of their mean size) from canonical CCSD(T) on average, and at most 0.04 eV (3%), and bound every complex a little too weakly.", "charges_and_bond_orders": "Charges, Wiberg's bond orders (both in intrinsic atomic orbitals) and frontier levels are ωB97M-V's in SMD. Atoms are numbered by their lines in that point's own structure, and angles are in degrees.", "free_energies": "A free energy adds to each method's energy the zero-point and thermal terms of a rigid rotor and harmonic oscillator, with Grimme's free-rotor entropy for soft modes, at 1 mol/L. Each state is the lowest arrangement that was found for it, with no symmetry number or entropy of conformers, so values are for one bond. Changes of conformer and of hydrogen bonds, the moves of protons away from an intermediate's centre or within the reactants' and products' complexes, and a metal's uptake of water are all taken to be fast.", "barriers_and_rates": "The barrier is the largest rise in free energy along the path, from the separate reactants, their complex, or any intermediate that is reached before that rise's top. B3LYP-D4, with estimated thermal terms, judges which minima off the path are so reached. But where such a minimum seemed deep enough to raise the barrier, and its way in lay within about 30 kJ/mol of that top, ωB97M-V at 25 °C settles it for all methods. Every method's barrier is along the path that is lowest by ωB97M-V, which needn't be its own lowest. Rates are Eyring's, with no tunnelling or recrossing. The continuum is that of pure water at 25 °C at every temperature, which is a rough stand-in for a hot or concentrated bath, and its own entropy is counted in the energy. Bringing molecules together costs a gas's entropy here, so a barrier from the separate reactants probably grows too fast with temperature, by roughly 15 kJ/mol in 100 K, and these rates give no reliable activation energy."}, "known_errors": "These calculations missed their check against measurements, in every method. On 31 measured rates of molecules in water, ωB97M-V's barriers are 13 kJ/mol (17%) off on average, which is over a hundredfold in rate. It orders 49 of 53 clearly different pairs of molecules' rates rightly, but its differences are about as far off as the measured ones are large. Against 19 etch rates of Si, Ge and their compounds, each taken as one site's barrier, it's 27 kJ/mol (30%) off, and orders only 16 of 21 clear pairs rightly, so it doesn't predict selectivities. Its 22 activation energies are 30 kJ/mol (51%) too low on average. No molecule tested an oxidation, fluoride's attack on Si, or any bond of Si or Ge but Si–O, and nothing tested HfO₂, ZrO₂, a low-k film or any III–V compound but AlN. For metals, ωB97M-V's barriers are 15 kJ/mol (29%) too low on average for eight exchanges on dissolved Al and Ga. Against nine etch rates of metals' oxides they are 44 (54%) too low, and order only 8 of 14 clear pairs rightly. In our own tests, three new searches in place of the one, with an earlier and less thorough way of following them up, moved 102 barriers by 4 kJ/mol (6%) on average, 13 of them by over 10, and by at most 26. Converging and vibrating the structures again in a triple-zeta basis on every atom moved 21 smaller cases' barriers by 1.2 kJ/mol (1.4%) on average, and by at most 4. The forces leave out the grid's response. Adding it, on a finer grid, moved 34 structures' free energies by 0.3 kJ/mol on average (0.4% of a typical barrier), and by at most 3.", "separate_reactants": {"about": "The zero of every level is the cluster alone at 1 mol/L, and the etchant together with its waters at 1 mol/L, each in the continuum. That leaves out the coming together of Cl⁻ and H₃O⁺ from a dilute bath, whose free energy is +22 kJ/mol by ωB97M-V at 1 mol/L, from three waters round each. Its metal has taken up no more water there, so the other levels include any that it then binds.", "cluster": {"centre": "Zr6", "centre's_charge": 1.89, "centre's_neighbours": [{"atoms": "Zr6–O5", "group": "O(Zr), which leaves", "length_ang": 1.962, "bond_order": 0.92, "charge": -0.83, "hydrogen_bonds_accepted": 0}, {"atoms": "Zr6–O7", "group": "OH", "length_ang": 1.972, "bond_order": 0.91, "charge": -0.87, "hydrogen_bonds_accepted": 0, "angle_from_the_leaving_atom": 101}, {"atoms": "Zr6–O8", "group": "OH", "length_ang": 1.987, "bond_order": 0.87, "charge": -0.87, "hydrogen_bonds_accepted": 0, "angle_from_the_leaving_atom": 110}, {"atoms": "Zr6–F9", "group": "F", "length_ang": 1.979, "bond_order": 0.69, "charge": -0.58, "hydrogen_bonds_accepted": 0, "angle_from_the_leaving_atom": 112}], "highest_filled_eV": -11.0, "lowest_empty_eV": 0.505, "imaginary_modes_counted_as_real_per_cm": ["44i"]}, "etchant_with_its_waters": {"molecules": "Cl⁻ + H₃O⁺ + 2 H₂O", "highest_filled_eV": -9.665}}, "mechanism": "binding first: the metal takes a new group, beside its waters or in place of one, and the bond breaks afterwards", "lowest_path_found": [{"point": "the reactants' complex", "molecules": "Zr₂H₁₂O₉F⁺ + Cl⁻", "free_energy_at_25_C_kJ_per_mol": {"ωB97M-V": -99.8, "PBE0-D3(BJ)": -74.8, "r²SCAN-D4": -86.5, "LC-ωPBE-D3(BJ)": -95.0, "ωB97M-V in C-PCM": -127.5}, "energy_without_thermal_terms_by_ωB97M-V_kJ_per_mol": -171.8, "centre": "Zr6", "centre's_charge": 1.89, "centre's_neighbours": [{"atoms": "Zr6–O5", "group": "OH(Zr), which leaves", "length_ang": 2.122, "bond_order": 0.54, "charge": -0.82, "hydrogen_bonds_accepted": 0}, {"atoms": "Zr6–O7", "group": "OH₂", "length_ang": 2.231, "bond_order": 0.38, "charge": -0.73, "hydrogen_bonds_accepted": 0, "angle_from_the_leaving_atom": 78}, {"atoms": "Zr6–O8", "group": "OH", "length_ang": 1.974, "bond_order": 0.94, "charge": -0.84, "hydrogen_bonds_accepted": 0, "angle_from_the_leaving_atom": 88}, {"atoms": "Zr6–F9", "group": "F", "length_ang": 1.985, "bond_order": 0.7, "charge": -0.57, "hydrogen_bonds_accepted": 0, "angle_from_the_leaving_atom": 147}, {"atoms": "Zr6–O12", "group": "OH", "length_ang": 1.992, "bond_order": 0.83, "charge": -0.82, "hydrogen_bonds_accepted": 1, "angle_from_the_leaving_atom": 100}]}, {"point": "saddle 1", "what": "Between the two ends of its descents, Zr6–Cl10 forms.", "unstable_mode_per_cm": "77i", "that_mode_mostly_changes": ["Zr6–Cl10"], "free_energy_at_25_C_kJ_per_mol": {"ωB97M-V": -85.7, "PBE0-D3(BJ)": -57.1, "r²SCAN-D4": -70.8, "LC-ωPBE-D3(BJ)": -79.4, "ωB97M-V in C-PCM": -118.1}, "energy_without_thermal_terms_by_ωB97M-V_kJ_per_mol": -158.8, "centre": "Zr6", "centre's_charge": 1.85, "centre's_neighbours": [{"atoms": "Zr6–O5", "group": "OH(Zr), which leaves", "length_ang": 2.133, "bond_order": 0.51, "charge": -0.82, "hydrogen_bonds_accepted": 0}, {"atoms": "Zr6–O7", "group": "OH₂", "length_ang": 2.21, "bond_order": 0.42, "charge": -0.7, "hydrogen_bonds_accepted": 0, "angle_from_the_leaving_atom": 75}, {"atoms": "Zr6–O8", "group": "OH", "length_ang": 1.981, "bond_order": 0.91, "charge": -0.84, "hydrogen_bonds_accepted": 0, "angle_from_the_leaving_atom": 96}, {"atoms": "Zr6–F9", "group": "F", "length_ang": 1.993, "bond_order": 0.68, "charge": -0.58, "hydrogen_bonds_accepted": 0, "angle_from_the_leaving_atom": 153}, {"atoms": "Zr6–Cl10", "group": "Cl", "length_ang": 3.33, "bond_order": 0.14, "charge": -0.76, "hydrogen_bonds_accepted": 1, "angle_from_the_leaving_atom": 70}, {"atoms": "Zr6–O12", "group": "OH", "length_ang": 2.009, "bond_order": 0.79, "charge": -0.84, "hydrogen_bonds_accepted": 1, "angle_from_the_leaving_atom": 99}]}, {"point": "intermediate 1", "what": "an intermediate with the bond whole, and a new group other than water on the metal", "molecules": "Zr₂H₁₂O₉ClF", "free_energy_at_25_C_kJ_per_mol": {"ωB97M-V": -128.0, "PBE0-D3(BJ)": -92.7, "r²SCAN-D4": -109.0, "LC-ωPBE-D3(BJ)": -122.9, "ωB97M-V in C-PCM": -183.9}, "energy_without_thermal_terms_by_ωB97M-V_kJ_per_mol": -192.3, "centre": "Zr6", "centre's_charge": 1.68, "centre's_neighbours": [{"atoms": "Zr6–O5", "group": "OH(Zr), which leaves", "length_ang": 2.189, "bond_order": 0.44, "charge": -0.83, "hydrogen_bonds_accepted": 0}, {"atoms": "Zr6–O7", "group": "OH₂", "length_ang": 2.274, "bond_order": 0.34, "charge": -0.73, "hydrogen_bonds_accepted": 0, "angle_from_the_leaving_atom": 82}, {"atoms": "Zr6–O8", "group": "OH", "length_ang": 1.97, "bond_order": 0.95, "charge": -0.81, "hydrogen_bonds_accepted": 0, "angle_from_the_leaving_atom": 168}, {"atoms": "Zr6–F9", "group": "F", "length_ang": 1.989, "bond_order": 0.69, "charge": -0.58, "hydrogen_bonds_accepted": 0, "angle_from_the_leaving_atom": 93}, {"atoms": "Zr6–Cl10", "group": "Cl", "length_ang": 2.583, "bond_order": 0.58, "charge": -0.62, "hydrogen_bonds_accepted": 0, "angle_from_the_leaving_atom": 83}, {"atoms": "Zr6–O12", "group": "OH", "length_ang": 2.056, "bond_order": 0.68, "charge": -0.83, "hydrogen_bonds_accepted": 1, "angle_from_the_leaving_atom": 84}]}, {"point": "saddle 2", "what": "Between the two ends of its descents, Zr6–O5 breaks.", "unstable_mode_per_cm": "84i", "that_mode_mostly_changes": ["O5–Zr6"], "free_energy_at_25_C_kJ_per_mol": {"ωB97M-V": -74.1, "PBE0-D3(BJ)": -46.5, "r²SCAN-D4": -60.5, "LC-ωPBE-D3(BJ)": -70.1, "ωB97M-V in C-PCM": -117.7}, "energy_without_thermal_terms_by_ωB97M-V_kJ_per_mol": -137.5, "centre": "Zr6", "centre's_charge": 1.74, "centre's_neighbours": [{"atoms": "Zr6–O5", "group": "OH(Zr), which leaves", "length_ang": 3.283, "bond_order": 0.04, "charge": -0.81, "hydrogen_bonds_accepted": 0}, {"atoms": "Zr6–O7", "group": "OH", "length_ang": 2.066, "bond_order": 0.66, "charge": -0.85, "hydrogen_bonds_accepted": 1, "angle_from_the_leaving_atom": 75}, {"atoms": "Zr6–O8", "group": "OH", "length_ang": 2.055, "bond_order": 0.68, "charge": -0.84, "hydrogen_bonds_accepted": 1, "angle_from_the_leaving_atom": 89}, {"atoms": "Zr6–F9", "group": "F", "length_ang": 1.991, "bond_order": 0.68, "charge": -0.58, "hydrogen_bonds_accepted": 0, "angle_from_the_leaving_atom": 70}, {"atoms": "Zr6–Cl10", "group": "Cl", "length_ang": 2.579, "bond_order": 0.57, "charge": -0.59, "hydrogen_bonds_accepted": 1, "angle_from_the_leaving_atom": 66}, {"atoms": "Zr6–O12", "group": "OH", "length_ang": 1.963, "bond_order": 0.96, "charge": -0.81, "hydrogen_bonds_accepted": 0, "angle_from_the_leaving_atom": 166}]}, {"point": "the products' complex", "molecules": "ZrH₆O₄ClF + ZrH₆O₅", "free_energy_at_25_C_kJ_per_mol": {"ωB97M-V": -90.3, "PBE0-D3(BJ)": -66.5, "r²SCAN-D4": -78.6, "LC-ωPBE-D3(BJ)": -88.9, "ωB97M-V in C-PCM": -139.6}, "energy_without_thermal_terms_by_ωB97M-V_kJ_per_mol": -153.1, "centre": "Zr6", "centre's_charge": 1.68, "centre's_neighbours": [{"atoms": "Zr6–O5", "group": "OH₂(Zr), which leaves", "length_ang": 4.078, "bond_order": 0, "charge": -0.73, "hydrogen_bonds_accepted": 0}, {"atoms": "Zr6–O7", "group": "OH₂", "length_ang": 2.246, "bond_order": 0.36, "charge": -0.72, "hydrogen_bonds_accepted": 0}, {"atoms": "Zr6–O8", "group": "OH₂", "length_ang": 2.237, "bond_order": 0.38, "charge": -0.73, "hydrogen_bonds_accepted": 0}, {"atoms": "Zr6–F9", "group": "F", "length_ang": 1.985, "bond_order": 0.7, "charge": -0.57, "hydrogen_bonds_accepted": 0}, {"atoms": "Zr6–Cl10", "group": "Cl", "length_ang": 2.559, "bond_order": 0.61, "charge": -0.6, "hydrogen_bonds_accepted": 0}, {"atoms": "Zr6–O12", "group": "OH", "length_ang": 1.968, "bond_order": 0.94, "charge": -0.82, "hydrogen_bonds_accepted": 0}, {"atoms": "Zr6–O13", "group": "OH", "length_ang": 2.054, "bond_order": 0.68, "charge": -0.83, "hydrogen_bonds_accepted": 1}]}], "barrier": {"at_25_C_kJ_per_mol": {"ωB97M-V": 54.4, "PBE0-D3(BJ)": 48.6, "r²SCAN-D4": 53.2, "LC-ωPBE-D3(BJ)": 52.8, "ωB97M-V in C-PCM": 66.6}, "range_over_the_methods_kJ_per_mol": 18.0, "that_range_as_percent_of_ωB97M-V's_barrier": 33, "by_ωB97M-V_it_runs": "from intermediate 2, a side well that is reached more easily than that top, to saddle 2", "its_parts_by_ωB97M-V_kJ_per_mol": {"energy_in_a_vacuum": 25.7, "the_continuum": 34.8, "zero_point_energy": -7.3, "thermal_enthalpy": -1.8, "minus_T_times_entropy": 3.0}, "the_same_rise_by_the_structures'_B3LYP-D4_kJ_per_mol": 51.9}, "rates": [{"celsius": 25, "barrier_by_ωB97M-V_kJ_per_mol": 54.4, "log10_of_the_rate_per_second_with_1_mol_per_L_of_etchant_with_its_parts_together": {"ωB97M-V": 3.3, "PBE0-D3(BJ)": 4.3, "r²SCAN-D4": 3.5, "LC-ωPBE-D3(BJ)": 3.5, "ωB97M-V in C-PCM": 1.1}}, {"celsius": 80, "barrier_by_ωB97M-V_kJ_per_mol": 55.0, "log10_of_the_rate_per_second_with_1_mol_per_L_of_etchant_with_its_parts_together": {"ωB97M-V": 4.7, "PBE0-D3(BJ)": 5.6, "r²SCAN-D4": 4.9, "LC-ωPBE-D3(BJ)": 5.0, "ωB97M-V in C-PCM": 2.8}}], "other_minima": [{"point": "intermediate 2", "what": "an intermediate with the bond whole, and a new group other than water on the metal", "molecules": "Zr₂H₁₂O₉ClF", "free_energy_at_25_C_kJ_per_mol": {"ωB97M-V": -128.5, "PBE0-D3(BJ)": -95.1, "r²SCAN-D4": -113.7, "LC-ωPBE-D3(BJ)": -120.6, "ωB97M-V in C-PCM": -184.3}, "energy_without_thermal_terms_by_ωB97M-V_kJ_per_mol": -197.9, "centre": "Zr6", "centre's_charge": 1.65, "centre's_neighbours": [{"atoms": "Zr6–O5", "group": "O(Zr), which leaves", "length_ang": 1.972, "bond_order": 0.91, "charge": -0.81, "hydrogen_bonds_accepted": 0}, {"atoms": "Zr6–O7", "group": "OH₂", "length_ang": 2.305, "bond_order": 0.32, "charge": -0.73, "hydrogen_bonds_accepted": 0, "angle_from_the_leaving_atom": 85}, {"atoms": "Zr6–O8", "group": "OH₂", "length_ang": 2.279, "bond_order": 0.34, "charge": -0.74, "hydrogen_bonds_accepted": 0, "angle_from_the_leaving_atom": 85}, {"atoms": "Zr6–F9", "group": "F", "length_ang": 1.993, "bond_order": 0.67, "charge": -0.58, "hydrogen_bonds_accepted": 0, "angle_from_the_leaving_atom": 99}, {"atoms": "Zr6–Cl10", "group": "Cl", "length_ang": 2.59, "bond_order": 0.55, "charge": -0.63, "hydrogen_bonds_accepted": 0, "angle_from_the_leaving_atom": 160}, {"atoms": "Zr6–O12", "group": "OH", "length_ang": 1.992, "bond_order": 0.89, "charge": -0.85, "hydrogen_bonds_accepted": 0, "angle_from_the_leaving_atom": 101}]}], "ways_into_side_wells": [{"from": "intermediate 1", "to": "intermediate 2", "point": "saddle 3", "what": "Between the two ends of its descents, H21 moves from O5 to O13 and H25 moves from O13 to O4.", "unstable_mode_per_cm": "507i", "that_mode_mostly_changes": ["O5–H21", "O4–H25", "O13–H21"], "free_energy_at_25_C_kJ_per_mol": {"ωB97M-V": -65.4, "PBE0-D3(BJ)": -47.3, "r²SCAN-D4": -64.3, "LC-ωPBE-D3(BJ)": -65.2, "ωB97M-V in C-PCM": -115.5}, "energy_without_thermal_terms_by_ωB97M-V_kJ_per_mol": -126.9, "centre": "Zr6", "centre's_charge": 1.66, "centre's_neighbours": [{"atoms": "Zr6–O5", "group": "O(Zr), which leaves", "length_ang": 1.994, "bond_order": 0.82, "charge": -0.85, "hydrogen_bonds_accepted": 1}, {"atoms": "Zr6–O7", "group": "OH₂", "length_ang": 2.282, "bond_order": 0.33, "charge": -0.74, "hydrogen_bonds_accepted": 0, "angle_from_the_leaving_atom": 86}, {"atoms": "Zr6–O8", "group": "OH₂", "length_ang": 2.281, "bond_order": 0.33, "charge": -0.73, "hydrogen_bonds_accepted": 0, "angle_from_the_leaving_atom": 85}, {"atoms": "Zr6–F9", "group": "F", "length_ang": 1.992, "bond_order": 0.68, "charge": -0.58, "hydrogen_bonds_accepted": 0, "angle_from_the_leaving_atom": 97}, {"atoms": "Zr6–Cl10", "group": "Cl", "length_ang": 2.581, "bond_order": 0.58, "charge": -0.61, "hydrogen_bonds_accepted": 0, "angle_from_the_leaving_atom": 162}, {"atoms": "Zr6–O12", "group": "OH", "length_ang": 1.98, "bond_order": 0.92, "charge": -0.83, "hydrogen_bonds_accepted": 0, "angle_from_the_leaving_atom": 100}], "other_changing_bonds": [{"atoms": "O4–H25", "length_ang": 1.395, "bond_order": 0.27}, {"atoms": "O5–H21", "length_ang": 1.363, "bond_order": 0.28}, {"atoms": "O13–H21", "length_ang": 1.104, "bond_order": 0.54}, {"atoms": "O13–H25", "length_ang": 1.08, "bond_order": 0.56}]}, {"from": "the reactants' complex", "to": "intermediate 2", "point": "saddle 4", "what": "Between the two ends of its descents, Zr6–Cl10 forms.", "unstable_mode_per_cm": "57i", "that_mode_mostly_changes": ["Zr6–Cl10"], "free_energy_at_25_C_kJ_per_mol": {"ωB97M-V": -83.7, "PBE0-D3(BJ)": -56.9, "r²SCAN-D4": -71.0, "LC-ωPBE-D3(BJ)": -76.0, "ωB97M-V in C-PCM": -126.7}, "energy_without_thermal_terms_by_ωB97M-V_kJ_per_mol": -152.9, "centre": "Zr6", "centre's_charge": 1.79, "centre's_neighbours": [{"atoms": "Zr6–O5", "group": "O(Zr), which leaves", "length_ang": 1.982, "bond_order": 0.85, "charge": -0.82, "hydrogen_bonds_accepted": 0}, {"atoms": "Zr6–O7", "group": "OH", "length_ang": 1.976, "bond_order": 0.92, "charge": -0.84, "hydrogen_bonds_accepted": 0, "angle_from_the_leaving_atom": 107}, {"atoms": "Zr6–O8", "group": "OH₂", "length_ang": 2.311, "bond_order": 0.31, "charge": -0.72, "hydrogen_bonds_accepted": 0, "angle_from_the_leaving_atom": 84}, {"atoms": "Zr6–F9", "group": "F", "length_ang": 2.01, "bond_order": 0.63, "charge": -0.6, "hydrogen_bonds_accepted": 0, "angle_from_the_leaving_atom": 147}, {"atoms": "Zr6–Cl10", "group": "Cl", "length_ang": 3.587, "bond_order": 0.09, "charge": -0.74, "hydrogen_bonds_accepted": 2, "angle_from_the_leaving_atom": 76}, {"atoms": "Zr6–O12", "group": "OH", "length_ang": 2.046, "bond_order": 0.72, "charge": -0.83, "hydrogen_bonds_accepted": 1, "angle_from_the_leaving_atom": 91}]}], "net_reaction": {"about": "That bond's reaction with the neutral reagent, between separate molecules in the continuum with no explicit water, each at 1 mol/L but for water, which is pure. Against eight measured equilibria, ωB97M-V's net reactions are 28 kJ/mol (109%) too favourable for the four in which HF replaces a borate's OH, and 6 (47%) off on average for the rest.", "smiles": "Cl + [OH][Zr]([OH])([OH])[O][Zr]([OH])([OH])[F] >> [OH][Zr]([OH])([F])[Cl] + [OH][Zr]([OH])([OH])[OH]", "free_energy_at_25_C_kJ_per_mol": {"ωB97M-V": -28.5, "PBE0-D3(BJ)": -29.8, "r²SCAN-D4": -27.7, "LC-ωPBE-D3(BJ)": -26.6, "CCSD(T)": -22.6, "ωB97M-V in C-PCM": -31.7}, "energy_without_thermal_terms_by_ωB97M-V_kJ_per_mol": -13.4}, "other_saddles_or_held_points": {"about": "These are the structures' own B3LYP-D4 energies, with no thermal terms, above the reactants' complex. None is on the paths above.", "list": [{"between": ["intermediate 1", "an intermediate with the bond whole, and a new group other than water on the metal"], "is_a_saddle": true, "energy_kJ_per_mol": 51.4, "changing_bonds_ang": ["O–H 1.30", "O–H 1.59", "O–H 1.14", "O–H 1.02"]}, {"between": ["the products' complex", "an intermediate with the bond whole, and a new group other than water on the metal"], "is_a_saddle": true, "energy_kJ_per_mol": 58.9, "changing_bonds_ang": ["O–Zr 3.29"]}]}, "starts_in_the_search": 10612, "series": ["M(OH)₂F–OM(OH)₃, in which what changes is the element M", "Zr(OH)₂F–OZr(OH)₃ with each etchant"], "structures_ang": {"the separate cluster": ["O -1.577 0.491 2.424", "Zr -0.079 -0.355 1.436", "O 1.293 -1.060 2.689", "O -0.789 -1.814 0.250", "O 0.765 0.871 0.144", "Zr 0.902 0.878 -1.814", "O 0.006 -0.820 -2.263", "O -0.091 2.435 -2.547", "F 2.786 0.893 -2.419", "H -2.021 1.339 2.286", "H 1.178 -1.273 3.626", "H -0.999 -2.724 0.506", "H -0.352 -1.340 -1.506", "H -1.022 2.478 -2.811"], "the reactants' complex": ["O 1.019 -0.020 1.678", "Zr -1.229 0.009 1.134", "O -1.491 -0.062 3.092", "O -0.840 -2.286 1.159", "O -0.407 -0.221 -0.884", "Zr 1.280 0.600 -1.875", "O 0.104 2.423 -1.355", "O 1.389 -1.079 -2.907", "F 1.952 1.749 -3.348", "Cl -0.735 -3.200 -1.803", "O -3.079 -0.382 0.513", "O 2.629 0.523 -0.411", "O -1.143 2.038 0.842", "H 1.699 0.185 0.981", "H -1.033 -0.230 3.925", "H -0.040 -2.572 1.629", "H 0.515 3.298 -1.430", "H 0.837 -1.871 -2.729", "H 1.286 0.447 2.484", "H -3.424 -0.544 -0.375", "H -0.634 -1.108 -1.255", "H -0.791 -2.707 0.260", "H 3.436 -0.014 -0.412", "H -0.888 2.642 1.554", "H -0.410 2.380 -0.468"], "saddle 1": ["O 1.369 0.140 1.423", "Zr -0.929 -0.088 1.478", "O -0.672 -0.312 3.417", "O -0.226 -2.244 1.030", "O -0.797 -0.028 -0.716", "Zr 0.707 0.698 -2.044", "O -0.099 2.504 -1.058", "O -0.070 -0.117 -3.674", "F 1.623 2.150 -3.057", "Cl 0.864 -2.622 -1.845", "O -2.840 -0.651 1.393", "O 2.328 0.023 -1.067", "O -1.037 1.953 1.269", "H 1.869 -0.412 2.043", "H -0.070 -0.439 4.160", "H -0.881 -2.942 1.195", "H -0.478 2.391 -0.113", "H -0.093 -1.087 -3.728", "H 1.838 0.085 0.543", "H -3.418 -0.729 0.621", "H -1.255 -0.788 -1.109", "H 0.132 -2.412 0.115", "H 2.460 -0.939 -1.167", "H -0.744 2.541 1.982", "H 0.416 3.326 -1.094"], "intermediate 1": ["O 1.253 -0.386 1.551", "Zr -0.997 -0.185 1.457", "O -0.828 0.155 3.417", "O -0.696 -2.486 1.830", "O -0.498 -0.695 -0.604", "Zr 0.796 0.024 -2.217", "O 0.182 2.047 -1.381", "O 1.791 1.042 -3.578", "F 1.153 -1.812 -2.895", "Cl -1.417 0.093 -3.547", "O -2.908 -0.716 1.317", "O 2.256 -0.011 -0.769", "O -1.088 1.764 0.848", "H 1.741 -0.220 0.669", "H -0.101 0.275 4.041", "H -1.301 -3.095 1.375", "H -0.345 2.020 -0.513", "H 1.977 1.877 -4.024", "H 1.717 0.102 2.247", "H -3.403 -1.543 1.383", "H -1.241 -1.196 -0.976", "H 0.198 -2.835 1.679", "H 3.029 0.571 -0.820", "H -1.034 2.506 1.467", "H -0.236 2.704 -1.958"], "saddle 2": ["O 1.590 -0.920 -0.311", "Zr -0.498 -1.733 0.125", "O 0.381 -3.256 1.058", "O -0.949 -0.095 -1.350", "O -0.808 -0.484 1.612", "Zr 0.486 2.492 1.118", "O -0.941 2.269 -0.359", "O 1.798 1.665 -0.230", "F 1.504 1.551 2.546", "Cl -1.531 2.484 2.725", "O -2.322 -2.513 -0.164", "O 0.996 4.385 1.225", "O 0.026 -2.725 -1.933", "H 2.312 -1.303 0.211", "H 0.969 -3.966 0.770", "H -0.945 0.867 -1.000", "H -1.860 2.509 -0.169", "H 1.779 1.985 -1.145", "H 1.709 0.089 -0.289", "H -3.067 -2.112 -0.634", "H -1.352 0.201 2.029", "H -0.530 -0.095 -2.224", "H 0.695 5.121 0.673", "H -0.411 -3.567 -2.138", "H 0.966 -2.848 -2.145"], "the products' complex": ["O 2.074 -2.667 2.192", "Zr 1.834 -1.007 1.090", "O 1.456 -1.242 -0.913", "O 3.702 -0.468 0.894", "O -0.361 -1.596 1.268", "Zr -1.978 1.390 -0.991", "O -0.024 2.019 -0.080", "O -0.703 -0.227 -1.864", "F -3.015 2.816 -0.079", "Cl -1.139 3.039 -2.760", "O 1.108 0.734 1.876", "O -3.418 0.683 -2.130", "O -2.123 0.194 0.672", "H 2.951 -3.053 2.332", "H 2.192 -1.159 -1.537", "H 4.618 -0.232 0.722", "H 0.657 2.514 -0.559", "H -1.110 -0.892 -2.439", "H 0.162 -0.622 -1.491", "H 0.508 0.731 2.638", "H -0.652 -2.457 0.932", "H 0.415 1.546 0.703", "H -3.619 0.320 -3.001", "H -1.075 -0.914 1.019", "H -2.463 0.550 1.506"], "intermediate 2": ["O 2.502 -1.274 1.966", "Zr 0.973 -0.867 0.209", "O 2.761 0.213 -0.852", "O 0.929 0.986 1.148", "O -0.334 -0.372 -1.202", "Zr -2.065 0.558 -1.376", "O -2.665 -0.616 0.514", "O -1.182 2.044 0.109", "F -3.065 -0.841 -2.384", "Cl -4.231 1.820 -0.729", "O -0.481 -1.739 1.367", "O -1.691 1.765 -2.916", "O 1.887 -2.478 -0.593", "H 3.272 -1.848 1.820", "H 2.698 1.169 -1.006", "H 1.682 1.555 1.355", "H -3.204 -0.203 1.206", "H 3.116 -0.174 -1.669", "H -0.340 1.722 0.586", "H -0.375 -2.036 2.281", "H -1.745 2.487 0.761", "H -1.884 -1.079 0.962", "H -2.189 2.450 -3.382", "H 2.821 -2.704 -0.695", "H 2.810 -0.538 2.519"], "saddle 3": ["O -3.141 -1.055 -1.609", "Zr -1.387 -0.441 -0.929", "O -0.761 -2.304 -0.349", "O -0.951 0.474 -2.768", "O 0.564 0.224 -0.424", "Zr 1.714 0.240 1.205", "O -0.218 0.569 2.375", "O 1.115 -1.953 1.383", "F 3.396 -0.365 0.326", "Cl 2.643 -0.252 3.563", "O -2.101 0.700 0.607", "O 2.158 2.167 1.306", "O 1.344 1.217 -2.511", "H -3.919 -1.313 -2.113", "H -1.362 -3.062 -0.340", "H -1.470 0.319 -3.570", "H -0.252 1.242 3.071", "H 0.960 -2.379 2.239", "H 0.356 -2.212 0.759", "H -3.033 0.652 0.867", "H 1.150 0.824 -1.497", "H -1.029 0.689 1.781", "H 2.451 2.848 1.925", "H 1.429 2.183 -2.448", "H 0.344 0.987 -2.848"], "saddle 4": ["O 1.639 0.710 -1.126", "Zr -0.562 1.108 -0.735", "O 0.361 1.719 1.294", "O -1.091 0.879 -2.647", "O -0.718 -0.740 -0.101", "Zr 0.183 -2.456 0.313", "O -0.549 -3.795 -0.942", "O -1.319 -2.564 2.067", "F 1.208 -3.543 1.657", "Cl 0.524 -0.530 3.319", "O 0.303 3.235 -1.221", "O 1.927 -1.764 -0.503", "O -2.224 2.020 -0.076", "H 1.875 -0.253 -0.888", "H -0.011 2.494 1.744", "H -0.342 3.906 -1.500", "H -1.072 -3.601 -1.734", "H -2.205 -2.224 1.856", "H 2.303 1.279 -0.708", "H 1.049 3.308 -1.839", "H -0.934 -1.921 2.722", "H -1.170 1.509 -3.375", "H 2.795 -2.167 -0.357", "H -2.372 2.398 0.802", "H 0.405 0.992 1.979"]}, "run_times": ["search by a learned potential (OrbMol-v2) plus a model of solvation (25 atoms): 582 s on 32 vCPUs (AMD EPYC).", "convergence of saddles, with the descents to their ends, by B3LYP-D4 in C-PCM water, in PySCF, 8 runs (25 atoms): 948 to 3,183 s each on 16 vCPUs (AMD EPYC, Intel Xeon).", "relaxation of the lowest candidates by B3LYP-D4 in C-PCM water, in PySCF, 5 runs (25 atoms): 564 to 750 s each on 16 vCPUs (AMD EPYC, Intel Xeon).", "search by a learned potential (OrbMol-v2) plus a model of solvation, 6 runs (11 to 25 atoms): 124 to 1,322 s each on 16 vCPUs (AMD EPYC, Intel Xeon).", "vibrations by B3LYP-D4 in C-PCM water, in PySCF, 9 runs (25 atoms): 562 to 1,723 s each on 32 vCPUs (AMD EPYC, Intel Xeon).", "def2-TZVPD single points in PySCF, in four functionals in SMD water, and in ωB97M-V also in C-PCM and a vacuum, 13 runs (25 atoms): 736 to 933 s each on 8 vCPUs (AMD EPYC, Intel Xeon).", "relaxation of the lowest candidates by B3LYP-D4 in C-PCM water, in PySCF (14 atoms): 318 s on 8 vCPUs (AMD EPYC).", "vibrations by B3LYP-D4 in C-PCM water, in PySCF (14 atoms): 201 s on 16 vCPUs (AMD EPYC).", "relaxation of the lowest candidates by B3LYP-D4 in C-PCM water, in PySCF, 4 runs (2 to 11 atoms): 16 to 324 s each on 4 vCPUs (AMD EPYC).", "vibrations by B3LYP-D4 in C-PCM water, in PySCF, 4 runs (2 to 11 atoms): 7 to 170 s each on 4 vCPUs (AMD EPYC).", "search by a learned potential (OrbMol-v2) plus a model of solvation, 3 runs (2 to 9 atoms): 9 to 228 s each on 4 vCPUs (AMD EPYC, Intel Xeon).", "def2-TZVPD single points in PySCF, in four functionals in SMD water, and in ωB97M-V also in C-PCM and a vacuum, 5 runs (2 to 14 atoms): 9 to 494 s each on 4 vCPUs (AMD EPYC)."]}